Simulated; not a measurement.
{"material": "amorphous SiO₂/largely crystalline HfO₂ with an oxide layer of 75% Na and 25% Sn", "family": "dipole layers between amorphous silica and largely crystalline hafnia", "design": {"dopant": "Sn", "codopant": "Na", "share": 75}, "added_cations_1e14_per_cm2": {"Na": 5.44, "Sn": 1.81}, "method": "Learned potentials made this structure. NEP89 quenched the two films, and PET-MAD relaxed them, and then, with every mass set to 25 u, melted the middle of the stack at 5000 K, held it at 3200 K for 4.5 ps, cooled it to 1400 K in 9 ps and then to 100 K, and relaxed it. r²SCAN at 500 eV (PAW, Γ point, dipole correction) then relaxed it for up to 12 steps, towards 0.12 eV/Å. Atoms tagged 0 stayed where the potentials put them, and those tagged 2 moved as one body. The undoped stacks' and crystalline oxides' values were calculated beforehand in the DFT code, with the same PAW files. A threshold shift is the vacuum step of a blank, which is the same stack with a layer of HfO₂, less this stack's.", "check_against_measurements": "This method missed its check: for six elements, differences between mean shifts were 0.32 V off, where 0.25 was allowed and predicting no change gives 0.44. That supports a large change's direction, and not its size. The other quantities are unchecked. No measured shift was compared for Na. No measured shift was compared for Sn.", "limits": "There is no silicon channel, gate metal or fixed charge, and the layer was put at the interface by hand. The potentials have no explicit long-range electrostatics. PET-MAD's energies favour large dipoles more than r²SCAN's do, so it probably exaggerates differences between layers. The slab's free faces can set its gap. The melt's height is fixed by an assumed volume for each oxide, which the added thickness mostly repeats.", "note": "This is one small glass. Its step scatters from glass to glass by 0.6 to 1.2 V, depending on the layer, so only the mean of many is a prediction. A state's shares are as the DFT code divides it among the atoms, and another division would give other shares.", "zero_of_the_shifts": "The blank only adds HfO₂ to HfO₂, which should shift nothing, yet its vacuum step lies 0.26 ± 0.05 V from that of the stack with no layer, for an unknown cause. So the zero of these shifts is unsure by about that much, and those from the blank were mostly more negative than the measured ones.", "threshold_shift_of_all_cells_V": {"mean": -1.238, "standard_error": 0.077, "cells": 121, "mean_from_the_stack_with_no_layer": -0.966}, "r2SCAN": {"vacuum_step_hafnia_less_silica_eV": -0.826, "slab_gap_eV": 3.477, "highest_filled_state_shares": {"Si": 0.06, "O": 0.93, "Hf": 0.0, "Sn": 0.0, "Na": 0.01}, "lowest_empty_state_shares": {"Si": 0.06, "O": 0.59, "Hf": 0.07, "Sn": 0.15, "Na": 0.13}, "threshold_shift_V": -0.969, "largest_force_left_eV_per_angstrom": 0.076, "dopants": {"Na": {"effective_coordination_number": 3.51, "oxygen_bond_angstrom": 2.328, "share_of_its_oxygens_on_Si": 0.63, "share_of_its_oxygens_on_Hf": 0.32}, "Sn": {"effective_coordination_number": 4.45, "oxygen_bond_angstrom": 1.98, "share_of_its_oxygens_on_Si": 0.11, "share_of_its_oxygens_on_Hf": 0.78}}, "Si_O_Si_bridges": 46, "oxygens_on_one_Si": 4, "O_O_bonds": 0}, "structure_from_the_learned_potentials": {"cell_angstrom": [10.5, 10.5, 28.0], "elements": "Si O O Si O O Si O O O O O O O O O O O Si Si O Si O O O O Si Si O O Si O O Si Si O Si O Si Si O O O O Si Si O O O O O O O Si Si O O O Si Si Si O O Si O O O Si O O O Si O O O O Hf O O O O Hf O O O O Hf O O O O O O Hf O Hf O O Hf O O O O Hf Hf Hf Hf Hf O Hf Hf Hf Hf O Hf Hf Hf O Hf O O O O Hf O Hf O O O O O O O O O O Hf O O Hf O Hf O O Sn O Na O Na O O Na O Sn O O Na Na Na", "tags": "001001101000110110010000100110111011001001111000011011011100100101110101111211211112112222121222212212221121211121221122111221112212122211222112111111111111111", "positions_angstrom": [[9.808, 4.388, 5.833], [6.827, 3.411, 7.627], [9.76, 6.075, 11.671], [0.954, 9.727, 6.28], [6.502, 7.398, 5.284], [5.037, 6.687, 9.598], [3.029, 4.535, 9.06], [2.878, 5.903, 8.189], [8.509, 7.322, 9.642], [0.759, 0.532, 5.294], [5.803, 4.938, 5.836], [9.678, 7.114, 7.288], [5.629, 5.845, 12.003], [6.786, 1.137, 11.869], [9.866, 4.404, 7.448], [3.3, 8.465, 9.1], [1.631, 2.024, 10.984], [4.779, 7.23, 7.121], [6.358, 0.833, 6.268], [0.544, 1.884, 12.19], [8.28, 4.0, 5.438], [10.03, 7.358, 5.725], [0.396, 3.266, 5.34], [7.738, 0.859, 7.167], [6.117, 3.972, 10.316], [0.888, 8.255, 5.599], [6.811, 3.658, 6.03], [9.996, 7.1, 10.382], [2.635, 10.014, 11.163], [4.859, 0.7, 6.984], [0.09, 4.62, 8.878], [3.79, 7.663, 11.58], [5.55, 3.577, 13.157], [3.263, 0.778, 7.419], [5.814, 3.177, 8.92], [3.352, 5.033, 10.632], [3.914, 7.117, 8.464], [10.159, 9.804, 7.302], [9.428, 9.924, 10.889], [6.037, 6.415, 6.479], [4.265, 3.652, 8.446], [10.288, 3.332, 12.367], [5.883, 1.611, 9.348], [1.554, 3.883, 8.944], [4.405, 6.217, 11.025], [0.844, 1.93, 6.145], [7.196, 6.24, 7.638], [6.655, 10.052, 5.287], [10.175, 5.834, 5.158], [4.189, 1.581, 11.32], [0.373, 6.166, 9.375], [2.39, 1.992, 6.708], [0.048, 8.613, 10.604], [5.666, 0.923, 10.836], [7.415, 8.677, 5.681], [8.401, 9.163, 11.802], [9.554, 4.036, 9.996], [3.083, 0.937, 9.013], [9.21, 0.554, 7.814], [8.287, 7.394, 8.056], [2.843, 1.061, 10.594], [6.299, 2.237, 5.424], [8.869, 8.301, 5.037], [3.752, 8.989, 10.576], [10.222, 1.77, 7.345], [7.897, 4.337, 12.163], [10.079, 0.646, 11.809], [6.28, 4.25, 11.942], [7.6, 8.695, 7.324], [9.084, 0.167, 9.425], [2.43, 9.941, 6.948], [9.385, 4.446, 11.566], [7.611, 2.728, 17.019], [0.698, 8.428, 17.804], [6.245, 5.389, 19.314], [6.269, 9.028, 22.952], [6.219, 4.052, 17.724], [2.864, 7.99, 18.988], [2.77, 9.03, 22.954], [6.22, 2.678, 19.191], [4.539, 2.926, 17.204], [9.625, 9.595, 17.355], [1.726, 5.968, 17.034], [4.515, 6.625, 20.949], [9.822, 2.083, 15.437], [1.323, 7.09, 13.905], [4.514, 2.627, 22.526], [9.767, 6.589, 22.91], [1.017, 9.349, 21.14], [2.767, 3.776, 22.963], [7.902, 5.205, 17.317], [6.265, 1.334, 22.896], [4.686, 5.442, 17.214], [2.768, 10.464, 21.42], [1.009, 1.379, 20.94], [6.269, 10.465, 21.423], [4.513, 1.374, 20.94], [0.994, 3.325, 17.321], [9.768, 10.469, 21.426], [9.769, 9.032, 22.958], [9.84, 5.925, 19.22], [4.518, 9.347, 21.134], [8.018, 1.378, 20.944], [4.519, 7.881, 22.53], [0.919, 1.823, 18.838], [7.923, 1.527, 18.767], [1.015, 2.627, 22.53], [2.879, 4.178, 17.426], [6.262, 3.776, 22.953], [1.199, 6.775, 18.801], [7.958, 6.568, 18.771], [9.496, 3.59, 16.71], [8.02, 7.881, 22.531], [6.236, 7.881, 19.095], [6.265, 5.216, 21.429], [2.766, 5.216, 21.436], [4.514, 6.818, 18.736], [9.568, 2.742, 18.748], [1.018, 7.883, 22.535], [9.765, 1.336, 22.901], [4.558, 8.238, 17.157], [2.733, 0.214, 19.218], [4.574, 0.177, 17.384], [9.767, 5.219, 21.437], [8.02, 6.627, 20.948], [2.825, 9.514, 17.503], [9.664, 0.183, 19.225], [6.239, 0.142, 19.33], [8.018, 4.101, 21.143], [8.021, 9.35, 21.138], [2.828, 5.411, 19.239], [2.768, 6.588, 22.906], [9.951, 4.987, 15.376], [2.763, 1.334, 22.891], [1.016, 4.102, 21.148], [6.27, 6.585, 22.901], [6.222, 9.375, 17.769], [2.402, 10.015, 15.513], [4.513, 4.098, 21.138], [8.015, 2.63, 22.53], [9.765, 3.778, 22.962], [4.44, 1.583, 18.822], [2.753, 2.745, 18.993], [1.013, 6.63, 20.952], [1.273, 5.608, 15.083], [8.208, 8.148, 17.544], [9.704, 8.102, 13.62], [1.414, 1.491, 13.507], [7.916, 1.629, 13.659], [9.933, 9.71, 15.377], [0.916, 0.529, 17.313], [6.765, 8.029, 11.054], [2.754, 4.27, 15.26], [0.769, 0.696, 15.26], [7.788, 0.136, 17.266], [5.187, 9.777, 10.571], [2.574, 8.804, 13.574], [3.666, 2.454, 13.633], [4.795, 5.117, 14.693]]}, "structure_after_r2SCAN": {"cell_angstrom": [10.5, 10.5, 28.0], "elements": "Si O O Si O O Si O O O O O O O O O O O Si Si O Si O O O O Si Si O O Si O O Si Si O Si O Si Si O O O O Si Si O O O O O O O Si Si O O O Si Si Si O O Si O O O Si O O O Si O O O O Hf O O O O Hf O O O O Hf O O O O O O Hf O Hf O O Hf O O O O Hf Hf Hf Hf Hf O Hf Hf Hf Hf O Hf Hf Hf O Hf O O O O Hf O Hf O O O O O O O O O O Hf O O Hf O Hf O O Sn O Na O Na O O Na O Sn O O Na Na Na", "tags": "001001101000110110010000100110111011001001111000011011011100100101110101111211211112112222121222212212221121211121221122111221112212122211222112111111111111111", "positions_angstrom": [[9.808, 4.388, 5.833], [6.827, 3.411, 7.627], [9.678, 6.139, 11.627], [0.954, 9.727, 6.28], [6.502, 7.398, 5.284], [5.038, 6.676, 9.59], [3.019, 4.533, 9.053], [2.878, 5.903, 8.189], [8.504, 7.361, 9.632], [0.759, 0.532, 5.294], [5.803, 4.938, 5.836], [9.678, 7.114, 7.288], [5.58, 5.825, 12.021], [6.739, 1.099, 11.896], [9.866, 4.404, 7.448], [3.294, 8.467, 9.076], [1.587, 2.036, 10.806], [4.779, 7.23, 7.121], [6.358, 0.833, 6.268], [0.537, 1.982, 12.048], [8.28, 4.0, 5.438], [10.03, 7.358, 5.725], [0.396, 3.266, 5.34], [7.738, 0.859, 7.167], [6.108, 3.994, 10.304], [0.888, 8.255, 5.599], [6.811, 3.658, 6.03], [9.993, 7.154, 10.361], [2.614, 10.018, 11.129], [4.859, 0.7, 6.984], [0.081, 4.659, 8.872], [3.802, 7.681, 11.544], [5.562, 3.537, 13.138], [3.263, 0.778, 7.419], [5.813, 3.184, 8.921], [3.335, 5.036, 10.622], [3.914, 7.117, 8.464], [10.159, 9.804, 7.302], [9.422, 9.972, 10.874], [6.037, 6.415, 6.479], [4.265, 3.652, 8.446], [10.368, 3.461, 12.244], [5.882, 1.624, 9.361], [1.536, 3.908, 8.919], [4.391, 6.216, 11.012], [0.844, 1.93, 6.145], [7.196, 6.24, 7.638], [6.655, 10.052, 5.287], [10.175, 5.834, 5.158], [4.156, 1.589, 11.312], [0.376, 6.204, 9.372], [2.39, 1.992, 6.708], [0.045, 8.667, 10.574], [5.634, 0.929, 10.842], [7.415, 8.677, 5.681], [8.385, 9.194, 11.754], [9.495, 4.104, 9.948], [3.124, 0.919, 9.002], [9.21, 0.554, 7.814], [8.287, 7.394, 8.056], [2.824, 1.066, 10.568], [6.299, 2.237, 5.424], [8.869, 8.301, 5.037], [3.741, 9.006, 10.543], [10.222, 1.77, 7.345], [7.882, 4.359, 12.132], [10.076, 0.713, 11.753], [6.274, 4.24, 11.934], [7.6, 8.695, 7.324], [9.068, 0.196, 9.41], [2.43, 9.941, 6.948], [9.35, 4.513, 11.519], [7.359, 2.617, 16.386], [0.442, 8.339, 17.267], [5.996, 5.276, 18.706], [6.005, 8.92, 22.352], [5.965, 3.938, 17.106], [2.614, 7.875, 18.431], [2.507, 8.922, 22.354], [5.969, 2.579, 18.577], [4.284, 2.801, 16.589], [9.369, 9.492, 16.824], [1.514, 5.903, 16.45], [4.252, 6.517, 20.35], [9.606, 2.016, 14.934], [1.252, 6.945, 13.366], [4.25, 2.519, 21.926], [9.504, 6.481, 22.311], [0.754, 9.241, 20.541], [2.504, 3.668, 22.364], [7.646, 5.104, 16.709], [6.001, 1.226, 22.297], [4.438, 5.34, 16.642], [2.504, 10.356, 20.821], [0.746, 1.271, 20.341], [6.006, 10.357, 20.824], [4.25, 1.266, 20.34], [0.726, 3.302, 16.792], [9.505, 10.361, 20.827], [9.505, 8.924, 22.359], [9.582, 5.795, 18.607], [4.255, 9.239, 20.535], [7.754, 1.27, 20.345], [4.256, 7.773, 21.931], [0.661, 1.788, 18.284], [7.659, 1.424, 18.162], [0.751, 2.519, 21.931], [2.642, 4.087, 16.866], [5.999, 3.668, 22.354], [0.94, 6.669, 18.214], [7.703, 6.452, 18.179], [9.243, 3.55, 16.157], [7.757, 7.773, 21.931], [5.989, 7.776, 18.506], [6.002, 5.108, 20.83], [2.502, 5.108, 20.836], [4.265, 6.712, 18.162], [9.286, 2.661, 18.168], [0.754, 7.775, 21.936], [9.502, 1.228, 22.302], [4.306, 8.116, 16.577], [2.502, 0.12, 18.65], [4.331, 0.061, 16.802], [9.504, 5.111, 20.837], [7.757, 6.519, 20.349], [2.578, 9.39, 16.978], [9.372, 0.088, 18.636], [5.995, 0.039, 18.728], [7.755, 3.993, 20.544], [7.758, 9.242, 20.538], [2.57, 5.31, 18.657], [2.504, 6.48, 22.307], [9.725, 4.956, 14.82], [2.5, 1.226, 22.292], [0.753, 3.994, 20.549], [6.007, 6.477, 22.302], [5.973, 9.258, 17.179], [2.139, 9.877, 15.039], [4.249, 3.99, 20.539], [7.752, 2.522, 21.931], [9.501, 3.67, 22.363], [4.191, 1.471, 18.228], [2.518, 2.648, 18.408], [0.75, 6.522, 20.353], [1.075, 5.467, 14.52], [7.975, 8.035, 16.974], [9.581, 7.927, 13.393], [1.459, 1.602, 13.321], [7.545, 1.494, 13.919], [9.706, 9.65, 14.863], [0.674, 0.467, 16.807], [6.74, 8.088, 11.031], [2.567, 4.177, 14.737], [0.548, 0.616, 14.798], [7.522, 0.029, 16.644], [5.165, 9.796, 10.535], [2.428, 8.702, 13.231], [3.699, 2.396, 13.694], [4.549, 5.305, 14.306]]}, "run_times": ["melt and quench of 2 cells with the learned potential PET-MAD, 64 runs (159 atoms): 3,221 to 5,228 s each on 4 vCPUs (AMD EPYC, Intel Xeon).", "r²SCAN relaxation, 124 runs (159 atoms): 97 to 925 s each on 16 vCPUs (AMD EPYC, Intel Xeon).", "HSE06 single point, 4 runs (159 atoms): 355 to 766 s each on 16 vCPUs (AMD EPYC, Intel Xeon)."]}